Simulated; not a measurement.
{"formula": "La2NiGaSe5", "space_group": "Cmc2_1", "property": "effective masses", "method": {"name": "r²SCAN without spin–orbit coupling or phonons, as the bare bands' conductivity masses, averaged over each edge's carriers at 300 K", "program": "The DFT code and BoltzTraP2 26.3.1", "known_error": "We have no test on magnets, whose masses depend strongly on the functional."}, "notes": ["A carrier's mass is the harmonic mean over directions.", "The distance to the next band is the least at one k-point, among the states within 0.1 eV of the edge.", "The moments are held in their order, which a real crystal may have lost at 300 K. Another order, even of nearly the same energy, can halve or double a heavy mass.", "The remaining notes are on the crystal's structure and ground state.", "r²SCAN can choose the wrong magnetic order, or give one to a crystal that really has none."], "caution": "Some of these results are doubtful; see the notes after them.", "values": {"electron_mass_mₑ": 0.73, "electron_masses_by_direction_mₑ": {"along a": 0.34, "along c": 0.97, "along b": 12}, "electron_density_of_states_mass_mₑ": 1.5, "effective_density_of_conduction_states_at_300_K_per_cm3": 4.5e+19, "distance_to_the_next_conduction_band_of_its_spin_eV": 0.18, "hole_mass_mₑ": 1.4, "hole_masses_by_direction_mₑ": {"along a": 0.74, "along c": 2.3, "along b": 2.9}, "hole_density_of_states_mass_mₑ": 2.4, "effective_density_of_valence_states_at_300_K_per_cm3": 9.6e+19, "distance_to_the_next_valence_band_of_its_spin_eV": 0.01}, "structure": {"cell": {"a": 4.137, "b": 18.22, "c": 11.831}, "sites": [["La", "4a", 0, 0.1089, 0], ["La", "4a", 0, 0.1352, 0.3764], ["Ni", "4a", 0, 0.2669, 0.536], ["Ga", "4a", 0, 0.4247, 0.2327], ["Se", "4a", 0, 0.0499, 0.6249], ["Se", "4a", 0, 0.3102, 0.3392], ["Se", "4a", 0, 0.294, 0.028], ["Se", "4a", 0, 0.3602, 0.6789], ["Se", "4a", 0, 0.5039, 0.3988]], "relaxed_in": "r²SCAN", "starting_structure": "a calculated one from the Alexandria database"}, "ground_state": {"method": "r²SCAN", "program": "dft", "energy_above_hull_meV_per_atom": 90, "magnetic_order": "antiferromagnetic"}, "notes_on_the_results": {"notes": ["The gap of these bands, 0.28 eV, is well under HSE06's, 0.88, but HSE06 can overstate the gaps of such compounds, so either may be the nearer.", "The real crystal may be a metal, without these band edges.", "The magnetic cell is twice as large as the crystal's primitive cell. That folds the bands, so the next band can be the same one, brought from another wavevector.", "The remaining notes are on the crystal's structure and ground state.", "Calculated moments can open a gap as narrow as this crystal's in one that is really a metal, as r²SCAN's do in TaSe₂, though a real gap may also be wider."]}, "run_times": {"this_property": ["r²SCAN single point with band energies, 9 runs (36 atoms, 120 k-points, spin-polarised): from 2.2 min (bands at 1 k-point) to 14 min (bands at 257 k-points) on 16 vCPUs (AMD EPYC), summing to 80 min.", "BoltzTraP2, band interpolation and Boltzmann transport (36 atoms, 14 bands, 660 irreducible k-points): 12 s on 4 vCPUs (AMD EPYC).", "Together these used 21 vCPU-hours."]}}